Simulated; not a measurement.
{"material": "amorphous Ti₀.₉Si₀.₁O₂ on 3C-SiC", "family": "amorphous insulators on silicon, germanium and other cubic channels", "design": {"channel": "3C-SiC", "host": "Ti", "guest": "Si", "share": 0.1, "nitrogen": 0}, "what": "one periodic stack of amorphous Ti₀.₉Si₀.₁O₂ and 3C-SiC(001), with two interfaces", "formula": "Ti25C60O76Si73", "method": "A stack is periodic, with two abrupt interfaces on 3C-SiC(001), and has no native oxide, interlayer, hydrogen or fixed charge. Both of the channel's faces end in Si. The insulator has just enough extra anions to take the electrons of the faces' cut bonds. The insulator was melted and quenched between the faces by the learned potential PET-MAD, with every mass set to 25 u, under restraints that keep the channel whole, its back bonds free of anions, the anions apart and the film unpolarised. Then r²SCAN relaxed it for up to about eight steps at one k-point, with the channel's inner planes held, and lined up the two sides by the potentials at their atoms. The insulator's edges are medians over 6 cells of the glass alone, which PET-MAD quenched and r²SCAN relaxed. They are from PBE0 with 1/ε∞ of exact exchange, in one snapshot of PET-MAD's zero-point and 300 K vibrations. The channel's edges are HSE06's at r²SCAN's lattice, with the valence edge raised as spin–orbit coupling raises r²SCAN's. The code is our DFT code, but for the channel's lattice and spin–orbit shift and the glass's ε∞, which are VASP's.", "check_against_measurements": {"summary": "This method failed its check, against internal photoemission from one group on 12 channels and photoemission from seven groups on silicon. Between channels, a change in the insulator's conduction edge over the channel's valence edge was 0.68 eV off (root mean square), where 0.5 was allowed and predicting no change gives 0.70. A change of insulator was 0.69 eV off for electrons, against 0.64, and 0.87 for holes, against 0.92. Without silica, both were about twice as far off as predicting no change. Against internal photoemission, the conduction edges of insulators other than silica lay 0.5 eV too low on silicon, on average, and 0.5 eV too high on germanium. Barriers for holes were 0.7 eV too high on average, and Al₂O₃'s and HfO₂'s on silicon 0.9 to 2.3 eV too high. Nine of the alloy channels weren't compared, SiGe among them. The channel's gap, which the barrier for electrons subtracts, is unchecked, as are the density, the permittivity and the bonds.", "properties": {}}, "caveats": ["The potential feels no long-range field, and it sets where the ions near the interface end up, and so the interface's dipole. Melting eight pairs again in r²SCAN moved their mean barriers by up to 0.7 eV, and the standard errors leave that out.", "A stack has a gap if r²SCAN gives it over 0.3 eV at its one k-point. The others are averaged in, and the mean is unsound if they are the majority.", "By our own rule, a cell is partly crystallised if its cations' strongest Bragg peak is over half a perfect crystal's. Glassy ones have 0.15 to 0.4 of it, and some lie between.", "The hybrid's gaps of these glasses can miss those of real films by about 2 eV either way. Silica's is 9.9 eV against a measured 8.9 (Afanas'ev and Stesmans, 2000)."], "this_stack": {"electron_barrier_ev": 1.239, "hole_barrier_ev": 1.541, "r2scan_gap_at_one_k_point_ev": 2.376}, "mean_of_all_stacks": {"electron_barrier_ev": 0.934, "hole_barrier_ev": 1.845, "percent_with_a_gap": 100.0}, "partly_crystallised": false, "strongest_bragg_peak_of_the_cations": 0.218, "mean_atom_of_the_channel_faces": {"bonds_to_insulator_anions": 2.0, "bonds_to_insulator_cations": 0.0, "bonds_along_the_face": 0.0, "share_with_under_four_bonds": 0.0}, "largest_force_left_ev_angstrom": 0.175, "quench_ps": 14.4, "structure_from_learned_potential": {"lattice_angstrom": [[8.708, 4.354, 0.0], [-4.354, 8.708, 0.0], [0.0, 0.0, 31.121]], "sites_fractional": [["Si", 0.9938, 0.0026, 0.4163], ["Si", 0.283, 0.0937, 0.417], ["Si", 0.2149, 0.4057, 0.4179], ["Si", 0.5019, 0.4981, 0.4165], ["Si", 0.4335, 0.7963, 0.4245], ["Si", 0.7115, 0.9068, 0.4172], ["Si", 0.5625, 0.1917, 0.4205], ["Si", 0.9249, 0.3237, 0.4291], ["Si", 0.7897, 0.5994, 0.4168], ["Si", 0.0699, 0.7067, 0.4245], ["C", 0.2485, 0.2498, 0.3833], ["C", 0.3474, 0.9388, 0.3877], ["C", 0.4545, 0.6518, 0.3844], ["C", 0.5457, 0.3455, 0.3839], ["C", 0.646, 0.055, 0.3855], ["C", 0.7493, 0.7526, 0.3831], ["C", 0.8515, 0.4482, 0.3863], ["C", 0.9461, 0.1613, 0.3881], ["C", 0.0435, 0.8502, 0.384], ["C", 0.1512, 0.5605, 0.3879], ["Si", 0.0962, 0.2025, 0.35], ["Si", 0.1985, 0.8947, 0.3506], ["Si", 0.2997, 0.6053, 0.3509], ["Si", 0.3981, 0.2989, 0.3484], ["Si", 0.4975, 0.9976, 0.3503], ["Si", 0.6006, 0.7009, 0.3487], ["Si", 0.7014, 0.3958, 0.3507], ["Si", 0.7979, 0.1065, 0.3512], ["Si", 0.8987, 0.7998, 0.3485], ["Si", 0.0012, 0.5017, 0.3509], ["C", 0.15, 0.05, 0.3148], ["C", 0.45, 0.15, 0.3148], ["C", 0.35, 0.45, 0.3148], ["C", 0.65, 0.55, 0.3148], ["C", 0.55, 0.85, 0.3148], ["C", 0.85, 0.95, 0.3148], ["C", 0.75, 0.25, 0.3148], ["C", 0.05, 0.35, 0.3148], ["C", 0.95, 0.65, 0.3148], ["C", 0.25, 0.75, 0.3148], ["Si", 0.0, 0.0, 0.2798], ["Si", 0.3, 0.1, 0.2798], ["Si", 0.2, 0.4, 0.2798], ["Si", 0.5, 0.5, 0.2798], ["Si", 0.4, 0.8, 0.2798], ["Si", 0.7, 0.9, 0.2798], ["Si", 0.6, 0.2, 0.2798], ["Si", 0.9, 0.3, 0.2798], ["Si", 0.8, 0.6, 0.2798], ["Si", 0.1, 0.7, 0.2798], ["C", 0.25, 0.25, 0.2448], ["C", 0.35, 0.95, 0.2448], ["C", 0.45, 0.65, 0.2448], ["C", 0.55, 0.35, 0.2448], ["C", 0.65, 0.05, 0.2448], ["C", 0.75, 0.75, 0.2448], ["C", 0.85, 0.45, 0.2448], ["C", 0.95, 0.15, 0.2448], ["C", 0.05, 0.85, 0.2448], ["C", 0.15, 0.55, 0.2448], ["Si", 0.1, 0.2, 0.2099], ["Si", 0.2, 0.9, 0.2099], ["Si", 0.3, 0.6, 0.2099], ["Si", 0.4, 0.3, 0.2099], ["Si", 0.5, 1.0, 0.2099], ["Si", 0.6, 0.7, 0.2099], ["Si", 0.7, 0.4, 0.2099], ["Si", 0.8, 0.1, 0.2099], ["Si", 0.9, 0.8, 0.2099], ["Si", 1.0, 0.5, 0.2099], ["C", 0.15, 0.05, 0.1749], ["C", 0.45, 0.15, 0.1749], ["C", 0.35, 0.45, 0.1749], ["C", 0.65, 0.55, 0.1749], ["C", 0.55, 0.85, 0.1749], ["C", 0.85, 0.95, 0.1749], ["C", 0.75, 0.25, 0.1749], ["C", 0.05, 0.35, 0.1749], ["C", 0.95, 0.65, 0.1749], ["C", 0.25, 0.75, 0.1749], ["Si", 0.0, 0.0, 0.1399], ["Si", 0.3, 0.1, 0.1399], ["Si", 0.2, 0.4, 0.1399], ["Si", 0.5, 0.5, 0.1399], ["Si", 0.4, 0.8, 0.1399], ["Si", 0.7, 0.9, 0.1399], ["Si", 0.6, 0.2, 0.1399], ["Si", 0.9, 0.3, 0.1399], ["Si", 0.8, 0.6, 0.1399], ["Si", 0.1, 0.7, 0.1399], ["C", 0.25, 0.25, 0.1049], ["C", 0.35, 0.95, 0.1049], ["C", 0.45, 0.65, 0.1049], ["C", 0.55, 0.35, 0.1049], ["C", 0.65, 0.05, 0.1049], ["C", 0.75, 0.75, 0.1049], ["C", 0.85, 0.45, 0.1049], ["C", 0.95, 0.15, 0.1049], ["C", 0.05, 0.85, 0.1049], ["C", 0.15, 0.55, 0.1049], ["Si", 0.0972, 0.2011, 0.0706], ["Si", 0.1991, 0.8997, 0.0673], ["Si", 0.3019, 0.5994, 0.071], ["Si", 0.401, 0.2952, 0.0709], ["Si", 0.4958, 0.9956, 0.0682], ["Si", 0.5987, 0.6998, 0.0697], ["Si", 0.6993, 0.4011, 0.0717], ["Si", 0.7992, 0.102, 0.0705], ["Si", 0.9023, 0.8044, 0.0691], ["Si", 0.9983, 0.5045, 0.0716], ["C", 0.1419, 0.0562, 0.0319], ["C", 0.4452, 0.145, 0.0328], ["C", 0.3541, 0.4463, 0.0386], ["C", 0.6528, 0.5482, 0.0368], ["C", 0.5444, 0.8456, 0.0314], ["C", 0.8501, 0.9564, 0.0332], ["C", 0.7457, 0.2533, 0.037], ["C", 0.0454, 0.3544, 0.0381], ["C", 0.9516, 0.653, 0.0352], ["C", 0.2528, 0.7437, 0.0335], ["Si", 0.9826, 0.038, 0.9959], ["Si", 0.2851, 0.1249, 0.997], ["Si", 0.2002, 0.4028, 0.0068], ["Si", 0.5074, 0.4805, 0.004], ["Si", 0.4039, 0.7607, 0.9945], ["Si", 0.6993, 0.8997, 0.0005], ["Si", 0.6012, 0.195, 0.0014], ["Si", 0.8899, 0.3247, 0.0045], ["Si", 0.7981, 0.6083, 0.0023], ["Si", 0.1068, 0.6769, 0.9999], ["O", 0.6467, 0.1805, 0.5419], ["O", 0.2795, 0.0476, 0.9522], ["Ti", 0.5349, 0.9187, 0.5804], ["O", 0.0313, 0.4656, 0.7708], ["O", 0.975, 0.7003, 0.7161], ["Ti", 0.1132, 0.0769, 0.8455], ["Ti", 0.7212, 0.1061, 0.7477], ["O", 0.48, 0.8381, 0.6308], ["O", 0.178, 0.8915, 0.682], ["O", 0.8377, 0.0551, 0.7057], ["Ti", 0.1322, 0.3663, 0.7321], ["Ti", 0.0225, 0.6546, 0.772], ["O", 0.7363, 0.8178, 0.6748], ["O", 0.8456, 0.4639, 0.9774], ["Ti", 0.7119, 0.2062, 0.5955], ["Ti", 0.5344, 0.6481, 0.6234], ["O", 0.6451, 0.5501, 0.4413], ["O", 0.9102, 0.7339, 0.8115], ["O", 0.1968, 0.8509, 0.5565], ["O", 0.5774, 0.8625, 0.445], ["O", 0.3607, 0.4492, 0.4434], ["Ti", 0.8607, 0.5127, 0.601], ["Ti", 0.2485, 0.1412, 0.5725], ["Ti", 0.4341, 0.618, 0.5167], ["O", 0.1965, 0.5189, 0.7047], ["O", 0.993, 0.9838, 0.9472], ["Si", 0.0282, 0.2476, 0.6377], ["O", 0.6934, 0.6111, 0.5996], ["O", 0.3876, 0.7193, 0.4687], ["O", 0.3893, 0.3417, 0.6849], ["O", 0.0795, 0.7619, 0.9576], ["O", 0.2458, 0.2758, 0.9779], ["Ti", 0.5779, 0.598, 0.7891], ["Si", 0.4885, 0.2136, 0.675], ["O", 0.8774, 0.1756, 0.6287], ["O", 0.993, 0.1654, 0.8817], ["O", 0.5545, 0.3399, 0.9771], ["O", 0.7583, 0.2381, 0.7889], ["O", 0.1403, 0.6599, 0.6235], ["O", 0.3883, 0.5317, 0.6195], ["O", 0.5816, 0.5851, 0.6783], ["O", 0.7221, 0.6229, 0.7526], ["O", 0.4499, 0.5202, 0.7547], ["Ti", 0.2275, 0.4894, 0.5907], ["O", 0.9535, 0.6263, 0.567], ["O", 0.1382, 0.0462, 0.4435], ["O", 0.1345, 0.7831, 0.4655], ["O", 0.27, 0.5707, 0.5407], ["O", 0.0834, 0.3576, 0.4457], ["Ti", 0.4035, 0.5228, 0.6989], ["O", 0.7072, 0.9564, 0.7834], ["O", 0.9863, 0.0198, 0.8057], ["O", 0.5559, 0.4741, 0.5174], ["O", 0.0461, 0.2737, 0.6893], ["O", 0.0452, 0.3944, 0.6114], ["O", 0.5102, 0.7486, 0.5534], ["Ti", 0.8474, 0.1021, 0.9073], ["O", 0.1899, 0.7405, 0.7771], ["Ti", 0.145, 0.7053, 0.6793], ["O", 0.4798, 0.7489, 0.8088], ["O", 0.137, 0.1365, 0.6195], ["O", 0.4119, 0.041, 0.5695], ["O", 0.6922, 0.0023, 0.6064], ["O", 0.6582, 0.0514, 0.9746], ["O", 0.3983, 0.0816, 0.6622], ["Ti", 0.8232, 0.9695, 0.6525], ["O", 0.8549, 0.3437, 0.4761], ["O", 0.2876, 0.3203, 0.5748], ["O", 0.4194, 0.9072, 0.7354], ["O", 0.6268, 0.4746, 0.8305], ["O", 0.7166, 0.2206, 0.8851], ["Ti", 0.6909, 0.3359, 0.5099], ["O", 0.75, 0.7528, 0.977], ["O", 0.2619, 0.2636, 0.7605], ["O", 0.9589, 0.8883, 0.5344], ["O", 0.1548, 0.5316, 0.9784], ["O", 0.5766, 0.1735, 0.7177], ["O", 0.4658, 0.6135, 0.9765], ["O", 0.157, 0.1046, 0.5246], ["Ti", 0.7748, 0.65, 0.6964], ["O", 0.2924, 0.025, 0.8041], ["O", 0.3489, 0.8126, 0.949], ["O", 0.8073, 0.9515, 0.876], ["Ti", 0.6497, 0.2887, 0.8332], ["O", 0.8557, 0.5274, 0.6607], ["O", 0.9233, 0.1911, 0.9749], ["Ti", 0.343, 0.8493, 0.7843], ["Ti", 0.3615, 0.9057, 0.6801], ["O", 0.8539, 0.9543, 0.4433], ["O", 0.4831, 0.2217, 0.8154], ["Ti", 0.8453, 0.9082, 0.8196], ["O", 0.4177, 0.1384, 0.444], ["O", 0.9237, 0.6458, 0.4446], ["O", 0.2208, 0.2315, 0.8424], ["O", 0.7865, 0.368, 0.5697], ["O", 0.1634, 0.9218, 0.8753], ["O", 0.9625, 0.8798, 0.6283], ["O", 0.3413, 0.704, 0.6853], ["Si", 0.3251, 0.1938, 0.8034], ["Ti", 0.1174, 0.923, 0.5088], ["O", 0.5884, 0.2584, 0.6353], ["Ti", 0.1847, 0.8973, 0.9315], ["Ti", 0.0335, 0.7915, 0.5812], ["O", 0.6364, 0.242, 0.4625]]}, "structure_after_r2scan": {"lattice_angstrom": [[8.708, 4.354, 0.0], [-4.354, 8.708, 0.0], [0.0, 0.0, 31.121]], "sites_fractional": [["Si", 0.996, 0.0011, 0.4163], ["Si", 0.2851, 0.0933, 0.4163], ["Si", 0.2167, 0.4046, 0.4166], ["Si", 0.5024, 0.4986, 0.4159], ["Si", 0.4364, 0.7924, 0.4248], ["Si", 0.7132, 0.9076, 0.4163], ["Si", 0.5676, 0.1892, 0.4216], ["Si", 0.93, 0.3187, 0.4254], ["Si", 0.793, 0.6001, 0.4168], ["Si", 0.0761, 0.7028, 0.4223], ["C", 0.2499, 0.2486, 0.3826], ["C", 0.3487, 0.9374, 0.3877], ["C", 0.4549, 0.6512, 0.3838], ["C", 0.5501, 0.3444, 0.385], ["C", 0.6485, 0.0555, 0.385], ["C", 0.7507, 0.7521, 0.383], ["C", 0.8525, 0.4482, 0.386], ["C", 0.9489, 0.1594, 0.3872], ["C", 0.0449, 0.8494, 0.3837], ["C", 0.1526, 0.5584, 0.3865], ["Si", 0.0983, 0.202, 0.3495], ["Si", 0.1997, 0.8947, 0.3506], ["Si", 0.3009, 0.6049, 0.3503], ["Si", 0.4005, 0.2985, 0.3489], ["Si", 0.4986, 0.9975, 0.3506], ["Si", 0.6015, 0.7011, 0.3487], ["Si", 0.7023, 0.396, 0.3507], ["Si", 0.799, 0.1059, 0.3508], ["Si", 0.8996, 0.7998, 0.3485], ["Si", 0.002, 0.5016, 0.3504], ["C", 0.15, 0.05, 0.3148], ["C", 0.45, 0.15, 0.3148], ["C", 0.35, 0.45, 0.3148], ["C", 0.65, 0.55, 0.3148], ["C", 0.55, 0.85, 0.3148], ["C", 0.85, 0.95, 0.3148], ["C", 0.75, 0.25, 0.3148], ["C", 0.05, 0.35, 0.3148], ["C", 0.95, 0.65, 0.3148], ["C", 0.25, 0.75, 0.3148], ["Si", 0.0, 0.0, 0.2798], ["Si", 0.3, 0.1, 0.2798], ["Si", 0.2, 0.4, 0.2798], ["Si", 0.5, 0.5, 0.2798], ["Si", 0.4, 0.8, 0.2798], ["Si", 0.7, 0.9, 0.2798], ["Si", 0.6, 0.2, 0.2798], ["Si", 0.9, 0.3, 0.2798], ["Si", 0.8, 0.6, 0.2798], ["Si", 0.1, 0.7, 0.2798], ["C", 0.25, 0.25, 0.2448], ["C", 0.35, 0.95, 0.2448], ["C", 0.45, 0.65, 0.2448], ["C", 0.55, 0.35, 0.2448], ["C", 0.65, 0.05, 0.2448], ["C", 0.75, 0.75, 0.2448], ["C", 0.85, 0.45, 0.2448], ["C", 0.95, 0.15, 0.2448], ["C", 0.05, 0.85, 0.2448], ["C", 0.15, 0.55, 0.2448], ["Si", 0.1, 0.2, 0.2099], ["Si", 0.2, 0.9, 0.2099], ["Si", 0.3, 0.6, 0.2099], ["Si", 0.4, 0.3, 0.2099], ["Si", 0.5, 1.0, 0.2099], ["Si", 0.6, 0.7, 0.2099], ["Si", 0.7, 0.4, 0.2099], ["Si", 0.8, 0.1, 0.2099], ["Si", 0.9, 0.8, 0.2099], ["Si", 1.0, 0.5, 0.2099], ["C", 0.15, 0.05, 0.1749], ["C", 0.45, 0.15, 0.1749], ["C", 0.35, 0.45, 0.1749], ["C", 0.65, 0.55, 0.1749], ["C", 0.55, 0.85, 0.1749], ["C", 0.85, 0.95, 0.1749], ["C", 0.75, 0.25, 0.1749], ["C", 0.05, 0.35, 0.1749], ["C", 0.95, 0.65, 0.1749], ["C", 0.25, 0.75, 0.1749], ["Si", 0.0, 0.0, 0.1399], ["Si", 0.3, 0.1, 0.1399], ["Si", 0.2, 0.4, 0.1399], ["Si", 0.5, 0.5, 0.1399], ["Si", 0.4, 0.8, 0.1399], ["Si", 0.7, 0.9, 0.1399], ["Si", 0.6, 0.2, 0.1399], ["Si", 0.9, 0.3, 0.1399], ["Si", 0.8, 0.6, 0.1399], ["Si", 0.1, 0.7, 0.1399], ["C", 0.25, 0.25, 0.1049], ["C", 0.35, 0.95, 0.1049], ["C", 0.45, 0.65, 0.1049], ["C", 0.55, 0.35, 0.1049], ["C", 0.65, 0.05, 0.1049], ["C", 0.75, 0.75, 0.1049], ["C", 0.85, 0.45, 0.1049], ["C", 0.95, 0.15, 0.1049], ["C", 0.05, 0.85, 0.1049], ["C", 0.15, 0.55, 0.1049], ["Si", 0.0975, 0.2014, 0.0707], ["Si", 0.2001, 0.8993, 0.0674], ["Si", 0.3021, 0.5989, 0.0706], ["Si", 0.4008, 0.2954, 0.071], ["Si", 0.4965, 0.9953, 0.0684], ["Si", 0.5995, 0.6983, 0.0698], ["Si", 0.7001, 0.3999, 0.0714], ["Si", 0.8, 0.1016, 0.0701], ["Si", 0.903, 0.8036, 0.0687], ["Si", 0.9988, 0.5038, 0.071], ["C", 0.1443, 0.0561, 0.0324], ["C", 0.4459, 0.1455, 0.0336], ["C", 0.3533, 0.4453, 0.0382], ["C", 0.6534, 0.5468, 0.0366], ["C", 0.5464, 0.844, 0.0321], ["C", 0.8522, 0.9557, 0.0325], ["C", 0.747, 0.2521, 0.0364], ["C", 0.0452, 0.3532, 0.0375], ["C", 0.9528, 0.653, 0.0342], ["C", 0.2543, 0.744, 0.0327], ["Si", 0.9878, 0.0374, 0.9968], ["Si", 0.2884, 0.1249, 0.9981], ["Si", 0.2, 0.4011, 0.0062], ["Si", 0.5077, 0.478, 0.0041], ["Si", 0.4102, 0.7587, 0.9953], ["Si", 0.6992, 0.899, 0.0005], ["Si", 0.601, 0.1931, 0.0017], ["Si", 0.8904, 0.3226, 0.0035], ["Si", 0.7983, 0.6068, 0.0019], ["Si", 0.1089, 0.6765, 0.9988], ["O", 0.7098, 0.1363, 0.5446], ["O", 0.2928, 0.044, 0.9538], ["Ti", 0.6226, 0.9084, 0.5749], ["O", 0.1236, 0.4417, 0.7701], ["O", 0.0713, 0.6716, 0.7138], ["Ti", 0.1775, 0.0825, 0.8479], ["Ti", 0.8317, 0.0828, 0.7468], ["O", 0.5698, 0.8118, 0.6248], ["O", 0.2783, 0.862, 0.6792], ["O", 0.9483, 0.0289, 0.7049], ["Ti", 0.2204, 0.3405, 0.7314], ["Ti", 0.1234, 0.6317, 0.7701], ["O", 0.8254, 0.7923, 0.6747], ["O", 0.8452, 0.4624, 0.9768], ["Ti", 0.7966, 0.1763, 0.5949], ["Ti", 0.6145, 0.6202, 0.6261], ["O", 0.6456, 0.5537, 0.4415], ["O", 0.0186, 0.7196, 0.8091], ["O", 0.2572, 0.817, 0.5494], ["O", 0.5786, 0.8662, 0.4437], ["O", 0.3614, 0.4467, 0.4417], ["Ti", 0.932, 0.4846, 0.5977], ["Ti", 0.3246, 0.1218, 0.5684], ["Ti", 0.5046, 0.6148, 0.5137], ["O", 0.2944, 0.4917, 0.7045], ["O", 0.0165, 0.9872, 0.9478], ["Si", 0.1141, 0.2268, 0.6358], ["O", 0.7643, 0.584, 0.5969], ["O", 0.4121, 0.7065, 0.4697], ["O", 0.4933, 0.3114, 0.6894], ["O", 0.0918, 0.7617, 0.9556], ["O", 0.2443, 0.2727, 0.9775], ["Ti", 0.6766, 0.5826, 0.7892], ["Si", 0.5877, 0.1832, 0.676], ["O", 0.9656, 0.1509, 0.6271], ["O", 0.0606, 0.1803, 0.8815], ["O", 0.5541, 0.3377, 0.9772], ["O", 0.8534, 0.2192, 0.7879], ["O", 0.2234, 0.6337, 0.6219], ["O", 0.4754, 0.4953, 0.619], ["O", 0.6749, 0.5541, 0.6789], ["O", 0.8199, 0.6006, 0.7523], ["O", 0.5438, 0.5039, 0.7566], ["Ti", 0.3145, 0.4633, 0.5894], ["O", 0.0266, 0.5998, 0.5647], ["O", 0.1407, 0.0441, 0.4432], ["O", 0.1587, 0.7716, 0.4614], ["O", 0.3521, 0.5625, 0.543], ["O", 0.0847, 0.3571, 0.4438], ["Ti", 0.4987, 0.4933, 0.7011], ["O", 0.8124, 0.9291, 0.7799], ["O", 0.0765, 0.0214, 0.8016], ["O", 0.6095, 0.4549, 0.5191], ["O", 0.1325, 0.2573, 0.6871], ["O", 0.1271, 0.3701, 0.608], ["O", 0.5968, 0.752, 0.5426], ["Ti", 0.9151, 0.0997, 0.9043], ["O", 0.2927, 0.7122, 0.7722], ["Ti", 0.2419, 0.6768, 0.6771], ["O", 0.5821, 0.7334, 0.8091], ["O", 0.2269, 0.1181, 0.6182], ["O", 0.4773, 0.0097, 0.5699], ["O", 0.7801, 0.9764, 0.6077], ["O", 0.6528, 0.0483, 0.976], ["O", 0.4948, 0.0544, 0.6623], ["Ti", 0.9147, 0.946, 0.6525], ["O", 0.8606, 0.3273, 0.4726], ["O", 0.369, 0.2998, 0.5668], ["O", 0.5237, 0.8688, 0.7315], ["O", 0.7229, 0.4588, 0.8298], ["O", 0.7768, 0.208, 0.8831], ["Ti", 0.7207, 0.303, 0.511], ["O", 0.7503, 0.752, 0.9768], ["O", 0.3422, 0.2301, 0.7596], ["O", 0.015, 0.8714, 0.5379], ["O", 0.1547, 0.5298, 0.9777], ["O", 0.6847, 0.1355, 0.7156], ["O", 0.4665, 0.6104, 0.9765], ["O", 0.2236, 0.0793, 0.5226], ["Ti", 0.8699, 0.6268, 0.6956], ["O", 0.3971, 0.9947, 0.8013], ["O", 0.3693, 0.812, 0.948], ["O", 0.8935, 0.9492, 0.8704], ["Ti", 0.7346, 0.2725, 0.8296], ["O", 0.9391, 0.5056, 0.6568], ["O", 0.9266, 0.1884, 0.9735], ["Ti", 0.4451, 0.8238, 0.7814], ["Ti", 0.4614, 0.8753, 0.6764], ["O", 0.855, 0.9539, 0.4426], ["O", 0.5714, 0.2073, 0.8094], ["Ti", 0.9501, 0.8938, 0.8172], ["O", 0.4188, 0.14, 0.4429], ["O", 0.9296, 0.6463, 0.4437], ["O", 0.317, 0.2043, 0.8421], ["O", 0.8548, 0.338, 0.5668], ["O", 0.205, 0.9184, 0.8743], ["O", 0.0533, 0.8567, 0.6284], ["O", 0.4411, 0.6718, 0.6794], ["Si", 0.4144, 0.1626, 0.8018], ["Ti", 0.1637, 0.9041, 0.507], ["O", 0.6798, 0.2351, 0.6354], ["Ti", 0.2079, 0.8916, 0.9318], ["Ti", 0.1066, 0.7627, 0.5797], ["O", 0.639, 0.2157, 0.4667]]}, "definitions": "The barrier for holes is the channel's valence edge less the insulator's, and that for electrons is the insulator's conduction edge less the channel's. By our own rule, the glass's valence edge passes over one filled level for every 20 anions, which in oxides usually puts it 0.2 to 0.7 eV under the highest, and with nitrogen can put it further. Its conduction edge passes over up to as many empty levels that are spread over fewer than ten atoms.", "run_times": ["r²SCAN and HSE06 on the channel's crystal in our DFT code (8 atoms): 9 s on 16 vCPUs (AMD EPYC).", "melt, quench and vibrations of the glass with PET-MAD, 6 runs (108 atoms): 3,238 to 3,544 s each on 4 vCPUs (AMD EPYC).", "r²SCAN relaxation of the glass in our DFT code, 6 runs (108 atoms): 211 to 749 s each on 16 vCPUs (AMD EPYC, Intel Xeon).", "levels of the glass in our DFT code, once with HSE06 and twice with dielectric-dependent PBE0, 6 runs (108 atoms): 334 to 877 s each on 16 vCPUs (AMD EPYC, Intel Xeon).", "melt and quench of the insulator on the channel with PET-MAD, 10 runs (234 atoms): 900 to 1,662 s each on 16 vCPUs (AMD EPYC, Intel Xeon).", "r²SCAN relaxation of the stack in our DFT code, 10 runs (234 atoms): 97 to 421 s each on 16 vCPUs (AMD EPYC, Intel Xeon)."]}